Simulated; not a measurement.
{"formula": "C4H4CdN4O6", "space_group": "P2_1/c", "property": "electric field gradients and quadrupole couplings", "method": {"name": "r²SCAN+rVV10", "program": "dft", "known_error": "In our tests on 74 crystals, 83 quadrupole couplings of various elements lay typically 10% from the measured ones, and within 25% four times in five, though small ones can be far off."}, "notes": ["The gradients are for atoms at rest. Vzz is the tensor's principal value of largest size. A coupling is the size of eQVzz/h, for the isotope's tabulated quadrupole moment Q (Stone, IAEA, INDC(NDS)-0833, 2021). A site's number counts its element's sites in the structure's order.", "Our tests had no ²H, and no ¹⁴N in a molecule. Where water or a CH₃, NH₃ or NH₄ group turns, a measured coupling is an average, and can be far smaller.", "The remaining notes are on the crystal's structure and ground state.", "The gap in r²SCAN+rVV10 is typically 20 to 30% too narrow, by our tests."], "caution": "Some of these results are doubtful; see the notes after them.", "structure": {"cell": {"a": 7.049, "b": 9.264, "c": 14.266, "beta": 118.25}, "sites": [["Cd", "4e", 0.1423, 0.0656, 0.2844], ["C", "4e", 0.1212, 0.0534, 0.5976], ["C", "4e", 0.1335, 0.0357, 0.9619], ["C", "4e", 0.1739, 0.0756, 0.5165], ["C", "4e", 0.1836, 0.0659, 0.0663], ["O", "4e", 0.023, 0.7025, 0.7494], ["O", "4e", 0.2657, 0.6287, 0.3101], ["O", "4e", 0.2695, 0.7446, 0.5905], ["O", "4e", 0.3615, 0.6458, 0.8255], ["O", "4e", 0.4218, 0.1937, 0.278], ["O", "4e", 0.4778, 0.1683, 0.4398], ["N", "4e", 0.0495, 0.0303, 0.1043], ["N", "4e", 0.0531, 0.0222, 0.4191], ["N", "4e", 0.2211, 0.7412, 0.7959], ["N", "4e", 0.4521, 0.7075, 0.1228], ["H", "4e", 0.2217, 0.0972, 0.6762], ["H", "4e", 0.2431, 0.0652, 0.9316], ["H", "4e", 0.3165, 0.1354, 0.5311], ["H", "4e", 0.3346, 0.1172, 0.12]], "relaxed_in": "r²SCAN+rVV10", "starting_structure": "a measured one from the Crystallography Open Database"}, "values": {"sites": {"Cd": {"Vzz_1e21_V_per_m2": -8.99, "asymmetry": 0.15}, "C1": {"Vzz_1e21_V_per_m2": 3.23, "asymmetry": 0.81}, "C2": {"Vzz_1e21_V_per_m2": 3.12, "asymmetry": 0.74}, "C3": {"Vzz_1e21_V_per_m2": 3.4, "asymmetry": 0.87}, "C4": {"Vzz_1e21_V_per_m2": 3.33, "asymmetry": 0.84}, "O1": {"Vzz_1e21_V_per_m2": 21.9, "asymmetry": 0.44, "isotope": "17O", "quadrupole_coupling_size_MHz": 13.6, "highest_NQR_line_MHz": 3.93}, "O2": {"Vzz_1e21_V_per_m2": 20.9, "asymmetry": 0.85, "isotope": "17O", "quadrupole_coupling_size_MHz": 13.0, "highest_NQR_line_MHz": 3.52}, "O3": {"Vzz_1e21_V_per_m2": -21.3, "asymmetry": 0.94, "isotope": "17O", "quadrupole_coupling_size_MHz": 13.2, "highest_NQR_line_MHz": 3.53}, "O4": {"Vzz_1e21_V_per_m2": 20.9, "asymmetry": 0.73, "isotope": "17O", "quadrupole_coupling_size_MHz": 13.0, "highest_NQR_line_MHz": 3.58}, "O5": {"Vzz_1e21_V_per_m2": 21.9, "asymmetry": 0.6, "isotope": "17O", "quadrupole_coupling_size_MHz": 13.5, "highest_NQR_line_MHz": 3.82}, "O6": {"Vzz_1e21_V_per_m2": 21.5, "asymmetry": 0.72, "isotope": "17O", "quadrupole_coupling_size_MHz": 13.3, "highest_NQR_line_MHz": 3.69}, "N1": {"Vzz_1e21_V_per_m2": -7.77, "asymmetry": 0.44, "Vzz_axis": "at 59° to its shortest bond (to C)", "isotope": "14N", "quadrupole_coupling_size_MHz": 3.84, "highest_NQR_line_MHz": 3.3}, "N2": {"Vzz_1e21_V_per_m2": -7.42, "asymmetry": 0.47, "Vzz_axis": "at 59° to its shortest bond (to C)", "isotope": "14N", "quadrupole_coupling_size_MHz": 3.67, "highest_NQR_line_MHz": 3.18}, "N3": {"Vzz_1e21_V_per_m2": 0.59, "asymmetry": 0.83, "Vzz_axis": "towards a neighbouring O", "isotope": "14N", "quadrupole_coupling_size_MHz": 0.293, "highest_NQR_line_MHz": 0.28}, "N4": {"Vzz_1e21_V_per_m2": 0.47, "asymmetry": 0.15, "Vzz_axis": "at 80° to its shortest bond (to O)", "isotope": "14N", "quadrupole_coupling_size_MHz": 0.235, "highest_NQR_line_MHz": 0.185}, "H1": {"Vzz_1e21_V_per_m2": 2.75, "asymmetry": 0.07, "isotope": "2H", "quadrupole_coupling_size_MHz": 0.19, "highest_NQR_line_MHz": 0.146}, "H2": {"Vzz_1e21_V_per_m2": 2.81, "asymmetry": 0.08, "isotope": "2H", "quadrupole_coupling_size_MHz": 0.194, "highest_NQR_line_MHz": 0.15}, "H3": {"Vzz_1e21_V_per_m2": 2.74, "asymmetry": 0.06, "isotope": "2H", "quadrupole_coupling_size_MHz": 0.189, "highest_NQR_line_MHz": 0.145}, "H4": {"Vzz_1e21_V_per_m2": 2.67, "asymmetry": 0.07, "isotope": "2H", "quadrupole_coupling_size_MHz": 0.184, "highest_NQR_line_MHz": 0.142}}}, "ground_state": {"method": "r²SCAN+rVV10", "program": "dft", "energy_above_hull_meV_per_atom": 601, "magnetic_order": "none"}, "notes_on_the_results": {"notes": ["By Löwdin's projections, N1's p orbital along the axis of Vzz holds 1.60 electrons, and the two across it 1.16 each on average; N2's p orbital along the axis of Vzz holds 1.59 electrons, and the two across it 1.16 each on average; N3's p orbital along the axis of Vzz holds 0.98 electrons, and the two across it 1.07 each on average. These counts move charge from anions to cations, so they compare only between sites with like neighbours, and to about 0.03 electron. In our tests such counts followed large changes of a gradient, but not always those of about 10%.", "Where the asymmetry is near 1, Vzz's sign and axis say little."]}, "run_times": {"this_property": ["r²SCAN+rVV10 single point with electric field gradients (76 atoms, 48 k-points): 38 s on 16 vCPUs (AMD EPYC).", "r²SCAN+rVV10 single point (76 atoms, 48 k-points): 61 s on 16 vCPUs (AMD EPYC).", "Together these used 26 vCPU-minutes."]}}